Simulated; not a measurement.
{"formula": "ScMg5Pt6", "space_group": "Cmmm", "property": "optical response and colour of a metal", "method": {"name": "r²SCAN", "program": "dft", "known_error": "In our tests on 21 metals, its reflectance near 633 nm missed the measured one by 4 percentage points in the median, but by 19 to 28 in copper, TiN and AuAl₂, and in an earlier test by 38 in VN."}, "notes": ["The spectrum is that of independent particles, without local fields or spin–orbit coupling. The free electrons' damping isn't calculated, but taken as 0.1 eV. The transitions between bands are smeared by 0.1 eV, and their lifetimes, which would smooth peaks and dips, are left out.", "A reflectance is a flat surface's at normal incidence, and the colour is that of its mirror reflection in daylight. They and ε are means over polarisations. The film is free-standing and has that mean ε, and the sunlight is AM1.5G. The sphere is far smaller than the wavelength, and a value for a range is a mean over photon energy.", "The lowest plasmon is taken as the first energy at which ε₁ rises through zero with an ε₂ under 2, or under 5 if that zero is sharp. The strongest peak of energy loss can lie far higher. Over 8 eV ε₁ often grazes zero, so the plasmon can be many eV wide, and another zero could have counted. Its energy hasn't been tested against measurement."], "values": {"unscreened_plasma_energy_of_free_electrons_eV": 5.96, "least_unscreened_plasma_energy_over_polarisations_eV": 4.82, "polarisation_of_plasmon_and_onset": "along c", "lowest_plasmon_eV": 16.31, "interband_onset_eV": null, "reflectance_percent": {"450 nm": 58, "550 nm": 61, "633 nm": 65, "650 nm": 66}, "permittivity_at_633_nm": {"ε1": -10, "ε2": 18}, "interband_ε2": {"0.5 eV": 42, "0.75 eV": 51, "1 eV": 35, "1.25 eV": 28, "1.5 eV": 25, "2 eV": 17, "3 eV": 9.7, "5 eV": 6.3}, "plasmonic_quality_−ε1/ε2_at_633_nm": 0.59, "colour_CIELAB": {"L*": 83, "a*": 2, "b*": 3, "C*": 4}, "sunlight_absorbed_by_an_opaque_piece_percent": 32, "daylight_through_a_10_nm_film_percent": 27, "width_of_hyperbolic_range_eV": 0.0, "absorption_of_a_small_sphere_in_water_um2_per_um3": {"400 to 700 nm": 19, "700 to 1350 nm": 3.9}, "mean_interband_ε2_from_800_to_2500_nm": 36}, "structure": {"cell": {"a": 4.238, "b": 12.709, "c": 7.043}, "sites": [["Sc", "2a", 0, 0, 0], ["Mg", "2d", 0, 0, 0.5], ["Mg", "4i", 0, 0.3297, 0], ["Mg", "4j", 0, 0.3345, 0.5], ["Pt", "4l", 0, 0.5, 0.2491], ["Pt", "8n", 0, 0.1672, 0.2523]], "relaxed_in": "r²SCAN", "starting_structure": "a calculated one from the Alexandria database"}, "ground_state": {"method": "r²SCAN", "program": "dft", "energy_above_hull_meV_per_atom": 0, "magnetic_order": "none"}, "notes_on_the_results": {"notes": ["The free electrons' plasma energy is 5.96 eV (5.4 along a, 4.8 along b and 7.4 along c). The plasmon is given for light polarised along c, where the crystal conducts best. That polarisation's ε₁ first rises through zero at 4.42 eV, but with an ε₂ of 5.3 that is too damped to count as a plasmon. The lowest zero that is sharp, or has little loss, is the plasmon at 16.31 eV.", "For light polarised along c, the ε₂ of the transitions between bands is already over 1 at 0.3 eV, the lowest energy that is looked at, so no onset is given. A clear window, in which it stays under 1 just above the plasmon, is looked for only where the plasmon lies under 5 eV.", "At 633 nm, depending on the polarisation, it reflects 66% along a, 68% along b and 61% along c, a contrast of 7 points.", "The absorption of a small sphere of it in water has no strong, clear peak between 0.5 and 5 eV, but rises to 72 μm² per μm³ by 5 eV. The sphere's plasmon needs ε₁ near −3.5 and a small ε₂.", "From 4.43 eV to 4.89 eV, ε₁ is negative for one polarisation and positive for another. But to count as hyperbolic it has to be larger in size than ε₂ in both, and no such range is 0.05 eV wide. Within that stretch it comes nearest at 4.60 eV, where ε is −1.4 + 6.0i along a, −1.5 + 6.3i along b and 0.43 + 5.9i along c."]}, "run_times": {"this_property": ["r²SCAN single point with independent-particle optics (12 atoms, 324 k-points, 180 bands, k·p interpolation between the k-points): 2.4 min on 4 vCPUs (AMD EPYC)."]}}